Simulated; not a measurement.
{"formula": "K2OsBr2Cl4", "space_group": "C2/m", "property": "refractive index and optical absorption", "method": {"name": "r²SCAN+rVV10 by independent particles, moved to HSE06's gap, without excitons, local fields, phonons or spin–orbit coupling", "program": "dft", "known_error": "We have no test on magnets, and in our tests on 54 other crystals with direct gaps over 1.2 eV, it missed the refractive index measured below the gap by 3% on average."}, "notes": ["Spin–orbit coupling, which is left out, may change the gap and this spectrum.", "The onsets share the error of HSE06's gap. In our one test on a magnet of a 4d or 5d metal HSE06's gap was about 2 eV wider than the measured one, and in 44 magnetic insulators of 3d metals it missed by 0.7 eV on average.", "The remaining notes are on the crystal's structure and ground state.", "Without a U, the gap in r²SCAN+rVV10 of a compound with moments on an open d shell can be several times too narrow.", "The magnetic orders were compared without spin–orbit coupling, which is strong on Os, and can change which is lowest.", "r²SCAN+rVV10 can choose the wrong magnetic order, or give one to a crystal that really has none."], "caution": "Some of these results are doubtful; see the notes after them.", "values": {"refractive_index_at_long_wavelengths": 2.02, "electronic_permittivity": 4.09, "refractive_index_at_589_nm": 2.11, "refractive_index_at_589_nm_by_polarisation": {"at 53° from c": 1.93, "at 41° from b": 1.98, "at 35° from a": 2.38}, "birefringence_at_long_wavelengths": 0.1, "birefringence_at_589_nm": 0.451, "abbe_number": null, "onset_of_direct_absorption_at_1_per_μm_eV": 1.52, "onset_above_band_gap_eV": 0.09, "onset_of_direct_absorption_at_10_per_μm_eV": 1.68, "direct_absorption_at_589_nm_per_μm": 1.5, "efficiency_of_an_ideal_solar_cell_0.5_μm_thick_by_direct_absorption_percent": 22.7}, "structure": {"cell": {"a": 9.516, "b": 10.376, "c": 6.798, "beta": 134.23}, "sites": [["K", "4g", 0, 0.2512, 0], ["Os", "2c", 0, 0, 0.5], ["Br", "4h", 0, 0.2415, 0.5], ["Cl", "4i", 0.1931, 0, 0.9738], ["Cl", "4i", 0.2829, 0, 0.586]], "relaxed_in": "r²SCAN+rVV10", "starting_structure": "a calculated one from the Alexandria database"}, "ground_state": {"method": "r²SCAN+rVV10", "program": "dft", "energy_above_hull_meV_per_atom": 2, "magnetic_order": "antiferromagnetic"}, "notes_on_the_results": {"notes": ["Every transition is moved up by 1.10 eV, which makes the least direct gap 1.51 eV, as in HSE06. The band gap in HSE06 is 1.42 eV, and without phonons nothing is absorbed between the two.", "The transition across r²SCAN+rVV10's least direct gap is forbidden or nearly so: its Kane energy 2|p|²/m is under 0.01 eV. No transition at that point up to 3.0 eV higher has a mean Kane energy of 1 eV.", "Some polarisation reaches 1 per μm at 1.51 eV, and at 1.63 eV all of them do, a spread of 0.12 eV. The first polarisation lies at 35° from b and the last at 31° from a, 82° apart.", "Up to 9 eV, the mean ε₂, smoothed by 0.1 eV, has 6 peaks, of which the lowest in energy and the most prominent are 1.8 at 1.7 eV, 2.5 at 3.9 eV, 3.4 at 5.9 eV and 3.2 at 7.8 eV.", "Light of 589 nm lies above the direct gap, so the index there is the real part of a complex one, which we haven't tested and which can change fast with the wavelength. The mean index rises by 0.3570 from 656 to 486 nm, for an Abbe number of 3.1, which doesn't count, since the crystal absorbs at or near those wavelengths.", "Sunlight (AM1.5G) offers 31.9 mA/cm² above the band gap of 1.42 eV, of which a film 500 nm thick on a mirror, with no reflection at its front, absorbs 22.0 by direct transitions. With only the radiative loss of a perfect absorber with that gap, a film's efficiency would be 22.7%. That is as uncertain as the absorption near the edge.", "The shift exceeds the gap that it corrects, so the strength of the absorption near the edge is uncertain. Where that absorption is strong, the index is uncertain too, even at long wavelengths. In a magnet one shift for all transitions is crude, and those within an ion's own shell, which colour many such crystals, are missing. If p, d or f levels of Os form a band edge, spin–orbit coupling mixes them, which can brighten a weak or forbidden transition, though not one that parity forbids, and can shrink the spread between polarisations.", "The remaining notes are on the crystal's structure and ground state.", "The crystal's relaxation began in space group I4/mmm with 9 atoms in the primitive cell, and didn't keep that symmetry.", "The ground state's band edges weren't searched for again with spin–orbit coupling, so its gap with that may be too wide.", "By the formula's charges, its Os has four 5d electrons, and in an octahedron spin–orbit coupling usually leaves such an ion with no moment (J = 0). So the real crystal may well have no moments on Os, and no order of them. In our tests K₂OsBr₆ and Ba₂YIrO₆ kept their moments even with the coupling, though both are really non-magnetic (Warzanowski et al., doi:10.1103/PhysRevB.108.125120, 2023; and Hammerath et al., arXiv:1707.06027, 2017)."]}, "run_times": {"this_property": ["HSE06 single point with band energies (36 atoms, 6 k-points, bands at 6 k-points, spin-polarised): 2.2 min on 32 vCPUs (Intel Xeon).", "r²SCAN+rVV10 single point with independent-particle optics (36 atoms, 64 k-points, 32-point k-mesh for the optics, 344 bands, k·p interpolation between the k-points, spin-polarised): 6.0 min on 16 vCPUs (Intel Xeon).", "r²SCAN+rVV10 single point with independent-particle optics (36 atoms, 64 k-points, 1 k-point for the optics, 65 empty bands, spin-polarised): 3.6 min on 16 vCPUs (Intel Xeon).", "Together these used 3.7 vCPU-hours."]}}